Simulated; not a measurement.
{"formula": "Ba2LuCu3O7", "space_group": "Pmmm", "property": "Bader charges", "method": {"name": "r²SCAN, with Bader's analysis of the density", "program": "our DFT code", "known_error": "In our tests on over 100 crystals, our DFT code's and VASP's mean charges of an element differed by 0.01 e in the median, and by about 0.3 e at most, in perchlorates, where our DFT code's match a calculation with all the electrons."}, "notes": ["Sites are numbered by element in the order of the structure's list, and are given only where an element's atoms differ by 0.05 e or more.", "A Bader charge is not an oxidation state: in a salt it's usually smaller, and in an alloy it also counts how the atoms share the space.", "Our own script averages the atoms' charges, and gives any maximum of the density on a bond between two like atoms of a non-metal or metalloid to those atoms.", "Electrons between the atoms, as in an electride, count as an atom's unless the density has a maximum there.", "The remaining notes are on the crystal's structure and ground state.", "Without a U, r²SCAN can turn an insulating oxide or halide with moments into a metal.", "r²SCAN can give a metal moments that are too large, or that the real one lacks, and can choose the wrong order."], "values": {"mean_charges_e": {"Ba": 1.55, "Lu": 2.23, "Cu": 1.12, "O": -1.24}, "charges_of_unlike_sites_e": {"Cu1": 1.08, "Cu2": 1.14, "O1": -1.16, "O2": -1.26, "O3": -1.26, "O4": -1.24}, "mean_basin_volumes_Å3": {"Ba": 21.7, "Lu": 11.4, "Cu": 10.3, "O": 12.0}}, "structure": {"cell": {"a": 3.798, "b": 3.856, "c": 11.611}, "sites": [["Ba", "2q", 0, 0, 0.317], ["Lu", "1a", 0, 0, 0], ["Cu", "1h", 0.5, 0.5, 0.5], ["Cu", "2t", 0.5, 0.5, 0.1428], ["O", "1d", 0.5, 0, 0.5], ["O", "2r", 0, 0.5, 0.1188], ["O", "2s", 0.5, 0, 0.1193], ["O", "2t", 0.5, 0.5, 0.3405]], "relaxed_in": "r²SCAN", "starting_structure": "a calculated one from the Materials Project"}, "ground_state": {"method": "r²SCAN", "program": "our DFT code", "energy_above_hull_meV_per_atom": 21, "magnetic_order": "antiferromagnetic"}, "run_times": {"this_property": ["Our DFT code, r²SCAN single point with Bader charges (26 atoms, 243 k-points, spin-polarised): 71 s on 16 vCPUs (AMD EPYC)."]}}